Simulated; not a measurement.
{"material": "amorphous SiO₂/largely crystalline HfO₂ with an oxide layer of 50% Gd and 50% Nb", "family": "dipole layers between amorphous silica and largely crystalline hafnia", "design": {"dopant": "Nb", "codopant": "Gd", "share": 50}, "added_cations_1e14_per_cm2": {"Gd": 3.63, "Nb": 3.63}, "method": "Learned potentials made this structure. NEP89 quenched the two films, and PET-MAD relaxed them, and then, with every mass set to 25 u, melted the middle of the stack at 5000 K, held it at 3200 K for 4.5 ps, cooled it to 1400 K in 9 ps and then to 100 K, and relaxed it. r²SCAN in VASP at 420 eV (PAW, Γ point, dipole correction) then relaxed it for up to 12 steps, towards 0.12 eV/Å. Atoms tagged 0 stayed where the potentials put them, and those tagged 2 moved as one body. A threshold shift is the vacuum step of a blank, which is the same stack with a layer of HfO₂, less this stack's. The learned potential is poor for open 4f shells, so it melted Y in place of Gd, and only the DFT relaxation tells the two apart. There Gd is trivalent, with its 4f electrons held in the core, so their levels are left out of the gap. Our DFT code has no PAW file of Eu, Gd or Yb with 4f in the core, so VASP calculated these cells. The undoped ones are our DFT code's.", "check_against_measurements": "This method missed its check: for six elements, differences between mean shifts were 0.32 V off, where 0.25 was allowed and predicting no change gives 0.44. That supports a large change's direction, and not its size. The other quantities are unchecked. Measured with Gd alone, in other stacks: about −0.35 V from a cap of unknown dose, though +0.11 V without the gate's silicon overlayer (Caraveo-Frescas et al., Applied Physics Letters, 2012). No measured shift was compared for Nb.", "limits": "There is no silicon channel, gate metal or fixed charge, and the layer was put at the interface by hand. The potentials have no explicit long-range electrostatics. PET-MAD's energies favour large dipoles more than r²SCAN's do, so it probably exaggerates differences between layers. The slab's free faces can set its gap. The melt's height is fixed by an assumed volume for each oxide, which the added thickness mostly repeats.", "note": "This is one small glass. Its step scatters from glass to glass by 0.6 to 1.2 V, depending on the layer, so only the mean of many is a prediction. A state's shares are of its weight inside VASP's PAW spheres, and another division would give other shares.", "zero_of_the_shifts": "The blank only adds HfO₂ to HfO₂, which should shift nothing, yet its vacuum step lies 0.26 ± 0.05 V from that of the stack with no layer, for an unknown cause. So the zero of these shifts is unsure by about that much, and those from the blank were mostly more negative than the measured ones. This layer's mean shift is negative from the blank and positive from the stack with no layer, so the calculation doesn't show which way it moves a threshold.", "threshold_shift_of_all_cells_V": {"mean": -0.213, "standard_error": 0.074, "cells": 127, "mean_from_the_stack_with_no_layer": 0.05}, "r2SCAN": {"vacuum_step_hafnia_less_silica_eV": -1.568, "slab_gap_eV": 2.956, "highest_filled_state_shares": {"Si": 0.0, "O": 0.94, "Hf": 0.06, "Gd": 0.0, "Nb": 0.0}, "lowest_empty_state_shares": {"Si": 0.01, "O": 0.16, "Hf": 0.01, "Gd": 0.03, "Nb": 0.8}, "threshold_shift_V": -0.365, "largest_force_left_eV_per_angstrom": 0.078, "dopants": {"Gd": {"effective_coordination_number": 5.39, "oxygen_bond_angstrom": 2.32, "share_of_its_oxygens_on_Si": 0.63, "share_of_its_oxygens_on_Hf": 0.32}, "Nb": {"effective_coordination_number": 4.95, "oxygen_bond_angstrom": 1.968, "share_of_its_oxygens_on_Si": 0.32, "share_of_its_oxygens_on_Hf": 0.42}}, "Si_O_Si_bridges": 40, "oxygens_on_one_Si": 16, "O_O_bonds": 0}, "structure_from_the_learned_potentials": {"cell_angstrom": [10.5, 10.5, 30.0], "elements": "Si O O O O Si Si O O O Si O Si O O Si Si O Si Si O O O O O O O Si O O Si O O O O O O O Si O Si Si O O Si O Si O O O O Si O O O O Si O O O Si O O Si O O Si O O Si Si Si O Hf Hf O O O O O O O O Hf O Hf O O O O O Hf O Hf O Hf O O O O O Hf Hf O O Hf Hf O O O O O Hf Hf O O O O Hf Hf O O O O Hf Hf O O O O Hf Hf O O Hf Hf O Hf Hf O O O Hf O O O O O O Gd O O O Nb O Gd O O Nb O O O Nb Nb O O Gd Gd", "tags": "000001011011011100101010101100101100001101100101011011011110000110100100221222121111112221212121122121112212111222111122122112111222222112212211111111111111111111111111", "positions_angstrom": [[2.89, 8.423, 6.009], [7.888, 6.806, 6.357], [8.286, 2.009, 7.335], [9.665, 8.575, 5.861], [4.387, 8.602, 5.433], [6.426, 3.123, 13.884], [6.776, 9.222, 8.89], [3.606, 3.431, 10.866], [2.737, 4.403, 14.552], [8.072, 8.752, 8.026], [0.193, 9.626, 12.682], [0.115, 6.679, 10.494], [1.938, 3.24, 7.076], [7.049, 0.378, 9.346], [8.031, 5.595, 16.098], [9.141, 6.072, 10.135], [1.843, 8.073, 8.55], [3.144, 2.26, 6.596], [6.706, 7.65, 11.257], [1.388, 6.0, 6.55], [5.762, 2.004, 10.855], [4.971, 0.527, 5.843], [1.088, 8.287, 12.442], [1.742, 9.541, 5.651], [6.013, 8.424, 10.024], [8.966, 5.626, 8.545], [8.872, 4.888, 11.22], [7.209, 5.728, 14.7], [0.643, 9.047, 8.009], [0.4, 2.81, 6.771], [0.068, 1.252, 10.434], [2.182, 4.626, 6.313], [9.352, 9.169, 13.429], [5.568, 3.003, 15.255], [7.006, 9.18, 5.598], [5.868, 2.868, 6.288], [1.496, 6.551, 8.082], [10.315, 5.756, 6.253], [1.454, 7.25, 11.214], [8.12, 7.244, 10.574], [8.16, 8.385, 6.432], [4.628, 2.601, 11.827], [5.593, 5.706, 14.814], [10.125, 0.452, 6.381], [8.85, 5.644, 6.922], [1.655, 1.668, 10.57], [0.329, 9.528, 6.471], [2.132, 8.23, 10.099], [4.987, 1.571, 8.347], [5.377, 3.779, 12.738], [2.526, 6.24, 11.77], [9.874, 1.693, 7.353], [10.416, 10.369, 11.28], [5.804, 6.5, 11.832], [2.157, 7.042, 5.573], [6.961, 8.839, 12.372], [7.877, 8.594, 13.689], [1.15, 4.128, 11.085], [6.852, 1.654, 13.504], [5.635, 9.435, 7.763], [4.702, 1.822, 6.754], [6.578, 3.609, 8.649], [3.113, 8.473, 7.626], [1.452, 5.47, 14.686], [1.206, 10.304, 13.799], [1.97, 3.516, 8.661], [2.151, 3.172, 10.219], [10.328, 1.296, 8.837], [8.047, 4.34, 6.458], [6.233, 1.843, 9.329], [7.188, 3.207, 7.179], [5.518, 9.542, 6.15], [3.477, 2.149, 22.739], [10.476, 0.678, 24.132], [10.334, 4.228, 19.909], [6.972, 2.148, 22.744], [5.222, 4.636, 24.509], [5.228, 7.077, 24.56], [9.087, 4.738, 18.348], [5.228, 9.885, 24.505], [7.881, 6.981, 13.939], [8.508, 7.835, 18.499], [0.373, 2.285, 18.99], [1.615, 6.21, 17.888], [2.02, 0.945, 20.549], [10.448, 8.246, 19.68], [10.474, 4.676, 22.552], [10.471, 7.4, 22.747], [10.482, 9.927, 22.548], [5.484, 10.454, 16.529], [1.729, 9.882, 24.503], [4.702, 7.0, 18.069], [3.474, 4.677, 22.553], [3.005, 4.833, 20.487], [10.475, 2.151, 22.746], [4.444, 4.296, 16.291], [1.721, 4.346, 18.753], [3.475, 7.397, 22.749], [8.723, 4.636, 24.507], [1.543, 3.504, 20.995], [6.979, 7.396, 22.741], [2.558, 2.279, 18.821], [7.304, 9.429, 17.027], [0.75, 5.314, 16.18], [1.729, 1.824, 24.555], [3.478, 0.678, 24.13], [3.371, 9.819, 20.38], [8.721, 7.08, 24.567], [8.737, 2.061, 17.325], [9.192, 2.864, 20.861], [8.811, 8.452, 20.969], [3.481, 9.922, 22.548], [6.975, 5.93, 24.136], [8.723, 3.266, 23.034], [3.285, 0.284, 15.196], [0.466, 2.112, 16.108], [1.878, 0.53, 17.608], [6.9, 9.993, 18.872], [6.974, 0.68, 24.135], [8.724, 8.516, 23.032], [3.214, 6.456, 19.376], [1.722, 4.632, 24.508], [8.729, 9.889, 24.5], [3.351, 2.806, 17.004], [6.987, 8.605, 20.192], [1.724, 8.513, 23.031], [6.351, 7.662, 17.001], [10.067, 10.348, 19.336], [0.379, 6.215, 19.853], [5.223, 1.829, 24.562], [5.224, 3.268, 23.034], [5.228, 8.514, 23.033], [1.719, 7.075, 24.561], [6.975, 9.926, 22.551], [10.47, 5.928, 24.137], [7.592, 6.116, 18.023], [1.71, 8.705, 20.769], [1.726, 3.266, 23.032], [3.472, 5.928, 24.139], [4.029, 3.408, 19.837], [8.723, 1.829, 24.561], [6.976, 4.674, 22.553], [0.053, 1.182, 20.725], [5.106, 8.86, 20.951], [3.925, 1.62, 12.895], [3.375, 6.008, 16.85], [0.83, 7.984, 17.943], [2.113, 6.957, 14.506], [4.07, 8.772, 13.552], [4.2, 5.866, 12.967], [5.702, 5.113, 17.642], [7.672, 4.222, 14.061], [6.248, 6.826, 19.498], [10.205, 3.86, 12.196], [9.609, 2.354, 11.098], [2.034, 2.001, 14.5], [0.193, 2.609, 13.494], [4.007, 0.746, 18.936], [3.653, 10.31, 17.196], [3.902, 8.854, 18.536], [7.156, 9.394, 14.877], [0.253, 5.209, 13.624], [10.167, 0.928, 17.429], [2.547, 8.877, 14.478], [9.258, 9.989, 16.693], [3.045, 8.628, 16.275], [5.384, 0.205, 14.204], [9.46, 3.791, 16.214]]}, "structure_after_r2SCAN": {"cell_angstrom": [10.5, 10.5, 30.0], "elements": "Si O O O O Si Si O O O Si O Si O O Si Si O Si Si O O O O O O O Si O O Si O O O O O O O Si O Si Si O O Si O Si O O O O Si O O O O Si O O O Si O O Si O O Si O O Si Si Si O Hf Hf O O O O O O O O Hf O Hf O O O O O Hf O Hf O Hf O O O O O Hf Hf O O Hf Hf O O O O O Hf Hf O O O O Hf Hf O O O O Hf Hf O O O O Hf Hf O O Hf Hf O Hf Hf O O O Hf O O O O O O Gd O O O Nb O Gd O O Nb O O O Nb Nb O O Gd Gd", "tags": "000001011011011100101010101100101100001101100101011011011110000110100100221222121111112221212121122121112212111222111122122112111222222112212211111111111111111111111111", "positions_angstrom": [[2.89, 8.423, 6.009], [7.888, 6.806, 6.357], [8.286, 2.009, 7.335], [9.665, 8.575, 5.861], [4.387, 8.602, 5.433], [6.496, 3.112, 13.802], [6.776, 9.222, 8.89], [3.651, 3.366, 10.809], [2.785, 4.265, 14.482], [8.072, 8.752, 8.026], [0.304, 9.501, 12.631], [0.185, 6.534, 10.494], [1.938, 3.24, 7.076], [7.064, 0.368, 9.333], [8.106, 5.471, 16.077], [9.187, 6.03, 10.122], [1.843, 8.073, 8.55], [3.144, 2.26, 6.596], [6.801, 7.626, 11.254], [1.388, 6.0, 6.55], [5.815, 1.979, 10.843], [4.971, 0.527, 5.843], [1.151, 8.13, 12.443], [1.742, 9.541, 5.651], [6.075, 8.391, 10.035], [8.966, 5.626, 8.545], [8.867, 4.802, 11.158], [7.277, 5.695, 14.702], [0.643, 9.047, 8.009], [0.4, 2.81, 6.771], [0.163, 1.14, 10.414], [2.182, 4.626, 6.313], [9.454, 9.116, 13.397], [5.626, 2.905, 15.164], [7.006, 9.18, 5.598], [5.868, 2.868, 6.288], [1.496, 6.551, 8.082], [10.315, 5.756, 6.253], [1.523, 7.142, 11.181], [8.232, 7.233, 10.601], [8.16, 8.385, 6.432], [4.664, 2.567, 11.792], [5.664, 5.631, 14.806], [10.125, 0.452, 6.381], [8.85, 5.644, 6.922], [1.745, 1.572, 10.49], [0.329, 9.528, 6.471], [2.12, 8.21, 10.098], [4.987, 1.571, 8.347], [5.418, 3.753, 12.687], [2.655, 6.149, 11.625], [9.874, 1.693, 7.353], [10.548, 10.218, 11.202], [5.948, 6.446, 11.834], [2.157, 7.042, 5.573], [7.054, 8.808, 12.372], [7.976, 8.566, 13.684], [1.202, 3.978, 11.179], [6.982, 1.662, 13.406], [5.635, 9.435, 7.763], [4.702, 1.822, 6.754], [6.578, 3.609, 8.649], [3.113, 8.473, 7.626], [1.557, 5.399, 14.599], [1.321, 10.227, 13.712], [1.97, 3.516, 8.661], [2.181, 3.116, 10.206], [10.328, 1.296, 8.837], [8.047, 4.34, 6.458], [6.249, 1.833, 9.311], [7.188, 3.207, 7.179], [5.518, 9.542, 6.15], [3.51, 2.087, 22.665], [10.51, 0.616, 24.058], [10.349, 4.093, 19.821], [7.006, 2.086, 22.67], [5.255, 4.574, 24.435], [5.261, 7.015, 24.486], [9.078, 4.632, 18.36], [5.262, 9.823, 24.431], [7.966, 6.961, 13.974], [8.565, 7.67, 18.458], [0.414, 2.166, 18.987], [1.63, 6.052, 17.803], [2.043, 0.855, 20.529], [10.477, 8.088, 19.606], [10.507, 4.614, 22.478], [10.504, 7.338, 22.673], [10.515, 9.866, 22.474], [5.641, 10.46, 16.531], [1.763, 9.821, 24.429], [4.695, 6.965, 17.824], [3.507, 4.615, 22.48], [3.007, 4.805, 20.41], [10.508, 2.089, 22.672], [4.482, 4.155, 16.258], [1.746, 4.206, 18.657], [3.508, 7.336, 22.675], [8.756, 4.574, 24.434], [1.595, 3.435, 20.925], [7.012, 7.334, 22.667], [2.605, 2.195, 18.855], [7.406, 9.306, 17.002], [0.788, 5.207, 16.046], [1.762, 1.762, 24.482], [3.511, 0.616, 24.056], [3.407, 9.717, 20.344], [8.754, 7.018, 24.493], [8.83, 1.909, 17.226], [9.224, 2.76, 20.817], [8.844, 8.335, 20.905], [3.514, 9.86, 22.475], [7.008, 5.868, 24.062], [8.756, 3.204, 22.96], [3.333, 0.201, 15.218], [0.661, 1.943, 16.143], [1.971, 0.368, 17.682], [6.971, 9.842, 18.831], [7.007, 0.618, 24.061], [8.758, 8.454, 22.958], [3.258, 6.34, 19.184], [1.756, 4.57, 24.434], [8.762, 9.827, 24.426], [3.477, 2.632, 17.016], [7.002, 8.454, 20.137], [1.758, 8.452, 22.958], [6.434, 7.569, 16.876], [10.139, 10.207, 19.324], [0.483, 6.078, 19.778], [5.256, 1.767, 24.488], [5.257, 3.206, 22.96], [5.261, 8.452, 22.959], [1.752, 7.013, 24.488], [7.009, 9.864, 22.477], [10.503, 5.866, 24.063], [7.603, 5.971, 17.977], [1.741, 8.601, 20.713], [1.759, 3.204, 22.958], [3.505, 5.866, 24.065], [4.042, 3.375, 19.801], [8.756, 1.767, 24.487], [7.009, 4.612, 22.479], [0.086, 1.065, 20.705], [5.147, 8.77, 20.912], [3.982, 1.582, 12.869], [3.376, 5.835, 16.722], [0.889, 7.845, 17.87], [2.319, 6.851, 14.453], [4.206, 8.729, 13.46], [4.28, 5.856, 12.948], [5.71, 5.035, 17.545], [7.726, 4.222, 13.976], [6.205, 6.775, 19.34], [10.158, 3.844, 12.239], [9.776, 2.184, 11.27], [2.046, 1.912, 14.442], [-0.087, 2.81, 13.856], [4.1, 0.694, 19.002], [3.814, 10.283, 17.234], [3.983, 8.785, 18.554], [7.277, 9.391, 14.867], [0.43, 5.291, 13.433], [10.276, 0.758, 17.437], [2.731, 8.794, 14.476], [9.364, 9.803, 16.678], [3.494, 8.472, 16.233], [5.519, 0.245, 14.22], [9.54, 3.558, 15.944]]}, "run_times": ["melt and quench of 2 cells with the learned potential PET-MAD, 64 runs (168 atoms): 2,176 to 6,065 s each on 4 vCPUs (AMD EPYC, Intel Xeon).", "r²SCAN relaxation in VASP, 128 runs (168 atoms): 936 to 8,833 s each on 16 vCPUs (AMD EPYC, Intel Xeon).", "HSE06 single point in VASP, 4 runs (168 atoms): 1,689 to 2,091 s each on 16 vCPUs (AMD EPYC)."]}